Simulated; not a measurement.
{"fragment": "AlF", "formula": "AlF", "face": "Mo(321)", "about": "Part of a network of reactions for the thermal atomic layer deposition of Mo on itself. The slab was cut from the crystal at rev-vdW-DF2's lattice (a = 3.149 Å), and is 8.2 Å thick, with its lowest 45% of atoms held. It has narrow (110) terraces, between close-packed steps. In rev-vdW-DF2's tests of this slab with Cl, CO and an adatom, a finer k-mesh than the energies' moved an energy of adsorption by up to 0.02 eV (0.9%), a wider cell (where the site was the same) by 0.010 eV (0.5%), and more held layers by 0.007 eV (0.4%), where the percentages are of those energies' mean size.", "method": "Plane-wave PAW DFT. rev-vdW-DF2 made the structures and vibrations, from starts that learned potentials proposed, and r²SCAN+rVV10, optB88-vdW and RPBE are single points on those structures. optB88-vdW is close kin to rev-vdW-DF2, so their agreement shows little, and RPBE has no dispersion, so it binds large fragments too weakly. A star marks what is adsorbed. Each fragment is alone in its cell on a clean face, where a film that grows is crowded and rough. Energies are electronic, with no zero-point energy unless they say so. The slab is Mo66, with its lowest 30 atoms held, in a cell of 1.11 nm² by 25 Å, with a dipole correction. Its k-mesh is 2×2 shifted for structures and 3×3 for energies, which are extrapolated from a Gaussian smearing of 0.2 eV. Each energy had a search for lower electronic states. rev-vdW-DF2's also tested for a magnet, and the other methods have spin only where it found one. Free molecules and solids were relaxed in rev-vdW-DF2 too, in cells and meshes of their own, and each method has one cutoff for them and the slab. Atoms count as bonded within 1.22 times the sum of their covalent radii plus 0.1 Å, and hollows of different stacking aren't told apart. Wavenumbers are with the slab held still, so by the reduced mass the stretch of a bond to one of its atoms is too low, by up to about half where that atom is much the lighter.", "search": "The learned potential PET-MAD relaxed 40 starts, which were made by docking it at random sites. It then tried 16 changes to the lowest. Another learned potential relaxed 48 more starts. DFT relaxed 2 of the proposed structures.", "known_errors": ["Against 9 binding energies of H, O and small molecules on Ru, Rh and Ir, derived from measurements, the mean absolute error was 0.33 eV (29% of the mean size) in rev-vdW-DF2, 0.49 (43%) in r²SCAN+rVV10, 0.33 (29%) in optB88-vdW and 0.29 (25%) in RPBE. In rev-vdW-DF2, all of them were too strong. RPBE's error is mostly that of NH₃ and two alkanes, which it binds too weakly or not at all. In rev-vdW-DF2, 7 differences between them of over 0.2 eV (0.61 on average) were 25% off, and 100% had the right sign. So rev-vdW-DF2 missed our pass mark (0.2 eV and 25%, with differences under 50% off and 85% right in sign). Trends between faces are barely tested. No measured case had a halogen, a precursor or a large ligand, or was on Mo or a compound.", "In all 26 whole reactions that were checked against tabulated enthalpies (of metal halides, carbonyls and RuO₄), all four methods put the way from the gaseous precursor to the film too far uphill, by a mean 1.6 to 1.9 eV a molecule (47% to 57% of the mean size). Their spread doesn't show this error, and how it's shared among the steps is unknown.", "A random 75 early fragments were searched again, about three times as hard and from another seed. In rev-vdW-DF2 that found a state over 0.1 eV lower (3% of a mean formation energy) in 6 of them, by at most 0.8 eV. The larger ones among them had had about 50 to 65 starts on PET-MAD, where later ones have 112."], "adsorption_energy_eV": {"reaction": "AlF(g) → AlF*", "rev-vdW-DF2": -3.05, "r²SCAN+rVV10": -3.59, "optB88-vdW": -2.96, "RPBE": -2.76, "range": "0.83 eV, 27% of their mean size (0.63 eV without RPBE)", "signs": "agree"}, "formation_energy_eV": {"reaction": "Al(solid) + HF(g) → AlF* + 0.5 H2(g)", "rev-vdW-DF2": -3.0, "r²SCAN+rVV10": -3.13, "optB88-vdW": -3.12, "RPBE": -2.71, "range": "0.42 eV, 14% of their mean size (0.13 eV without RPBE)", "signs": "agree"}, "desorption": {"about": "Whole, by detailed balance with an ideal gas, assuming that every collision sticks with no barrier, on 15 sites a nm². It may react sooner. The adsorbate's atoms vibrate harmonically on a rigid slab, with imaginary modes and those under 50 cm⁻¹ raised to that, which understates the entropy of what is loosely bound.", "°C": [200, 300, 400], "rev-vdW-DF2_zero_point_change_on_adsorbing_eV": 0.04, "free_energy_of_adsorption_at_10_Pa_eV": {"rev-vdW-DF2": [-1.91, -1.68, -1.46], "r²SCAN+rVV10": [-2.44, -2.21, -1.99], "optB88-vdW": [-1.81, -1.59, -1.36], "RPBE": [-1.62, -1.39, -1.16]}, "log10_rate_constant_per_s": {"rev-vdW-DF2": [-16.3, -10.7, -6.9], "r²SCAN+rVV10": [-21.9, -15.4, -10.9], "optB88-vdW": [-15.3, -9.9, -6.2], "RPBE": [-13.1, -8.2, -4.7], "range": [8.8, 7.2, 6.2], "range_without_RPBE": [6.6, 5.5, 4.7]}}, "in_rev-vdW-DF2": {"bonded": "Al to 6 Mo", "bonds_to_the_slab_Å": {"Al1–Mo(s)": [2.65, 2.72, 2.82, 2.98, 3.13, 3.17]}, "own_bonds_Å": {"Al1–F2": 1.68}, "bader_charge_e": 0.3, "bader_charges_e": {"Al1": 1.19, "F2": -0.89}, "work_function_eV": {"clean": 4.45, "with_it": 4.98}, "d_band_centre_of_the_bonded_atoms_when_clean_eV": -0.2, "largest_move_of_a_slab_atom_Å": 0.08, "wavenumbers_cm-1": "66 74 140 171 203 774", "poses_and_their_eV_above_it_on_the_structures_mesh": [["Al to 6 Mo", 0.0], ["Al to 6 Mo; F to 1 Mo", 0.03]], "structure_Å": "Al1 0.00 0.00 0.93; F2 0.01 0.16 2.60; Mo(s) 1.00 -1.60 -1.37; Mo(s) -1.03 0.28 -1.49; Mo(s) -0.06 2.67 -0.71; Mo(s) 1.97 0.83 -0.74; Mo(s) -1.06 -2.45 0.02; Mo(s) -2.99 -0.53 0.02"}, "run_times": ["a search for a fragment's poses with the learned potential PET-MAD (68 atoms): 112 s on 16 vCPUs (Intel Xeon).", "relaxations with a learned potential, and not DFT (68 atoms): 8 s on one shared H100.", "rev-vdW-DF2 relaxation of a slab, 3 runs (66 to 68 atoms): 29 to 69 s each on 16 vCPUs (AMD EPYC, Intel Xeon).", "rev-vdW-DF2 single point on a slab, with a search for lower electronic states, 4 runs (66 to 68 atoms): 16 to 395 s each on 16 vCPUs (AMD EPYC, Intel Xeon).", "r²SCAN+rVV10 single point on a slab, with a search for lower electronic states, 2 runs (66 to 68 atoms): 117 to 687 s each on 16 vCPUs (AMD EPYC, Intel Xeon).", "optB88-vdW single point on a slab, with a search for lower electronic states, 2 runs (66 to 68 atoms): 36 to 58 s each on 16 vCPUs (AMD EPYC).", "RPBE single point on a slab, with a search for lower electronic states, 2 runs (66 to 68 atoms): 34 to 68 s each on 16 vCPUs (AMD EPYC).", "rev-vdW-DF2 force constants of an adsorbate by finite differences in the DFT code (68 atoms): 226 s on 16 vCPUs (AMD EPYC)."]}